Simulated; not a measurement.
{"title": "The residual resistivity of MoSi2 (C11b) with N between the sites, 12.2 for each 100 of all its sites", "composition, at.%": {"Mo": 29.7, "Si": 59.4, "N": 10.8}, "the perfect crystal": "MoSi2 (C11b), I4/mmm (139)", "series": ["The residual resistivity of MoSi2 (C11b) with N between the sites", "The residual resistivity of MoSi2 (C11b) with defects, about 12 for each 100 of all the crystal's sites", "The residual resistivity of conductors with N between the sites, about 12 for each 100 of all the crystal's sites"], "method": "The Kubo–Greenwood formula, summed by our own script on the levels and velocities of plane-wave PAW DFT in VASP 6.6.1, in r²SCAN, PBEsol and LDA, all on structures that PBEsol relaxed at 520 eV on 2×2×2 k-points. Each method has one self-consistent run on each cell, on 8 other inequivalent k-points, at 400 eV, with a Gaussian smearing of 0.1 eV and the PBE PAW datasets N, Si and Mo. The runs have no spin, and no moments were tried. A periodic cell conducts perfectly by itself, so each one's conductivity, as a mean over directions, was summed with an added scattering rate η of 0.1 to 0.5 eV (a Lorentzian's half width), and fitted to 1/(ρ + aη) + cη. The result is the cells' mean ρ, and the extrapolation is our own. The atoms are at rest, so it leaves out phonons, as well as grain boundaries, surfaces, spin–orbit coupling and localisation beyond the cell.", "structures found by": "Three supercells of different shapes each had 63 Mo and 126 Si sites. In each, 23 N atoms were put at random, but at least 2.45 Å apart, on images of one place. That place is the lowest that the learned potential PET-MAD found for a lone one, by relaxing it from 8 holes and points between neighbours. Each cell was shaken and relaxed on PET-MAD, and PBEsol then relaxed its atoms and its cell. The disorder is frozen in, and wasn't annealed. We didn't calculate whether the crystal would hold so much, or would hold it in this form, so a real film may instead have other defects, clusters or a second phase.", "our tests": "We compared about 680 of our results with about 3 defects for each 100 sites, in PBEsol, with the dilute limit by another method and program, which they needn't match exactly. In hosts with ample carriers, about 530 defects with no spin gave a median of 0.99 times that limit, with four fifths between 0.78 and 1.22 times, and all between 0.3 and 2.5. Another 70 weak scatterers, whose limit is under 5 µΩ·cm, gave 0.8 to 2.3 times, and 34 that were run with spin 0.2 to 1.9. In semimetals and other hosts with few carriers, 46 gave 0.1 to 3.3 times. That leaves out the cases that we call unresolved and ten whose guests lay in another place, and no larger amount was compared. The functionals share these errors, so their spread is no bound on them.", "lab check": "This method narrowly passed its lab check on crystals. r²SCAN (or PBEsol, for three with moments) was off by a factor of 1.32 on average, where our limit for passing is 1.35, against the measured residual resistivities of 21 crystals with 2 to 26% of vacancies or solutes. It gave 0.6 to 1.3 times the measured value, but 3.5 times for one nitride whose perfect crystal is unstable. It put in the right order all ten pairs that differ only in amount, and whose measured values differ by over 20%. None had interstitials or exchanged atoms, and none was of NiAl, TiN, Ru, Mo, Rh or Ir.", "doubts": ["Some of these results are doubtful; see the notes after them."], "results": {"r²SCAN": {"the residual resistivity, in µΩ·cm": 679, "the same from each cell alone, µΩ·cm": [584, 835, 618], "the same from η of 0.2 to 0.6 eV, µΩ·cm": 737, "the same for the perfect crystal, which should give zero, µΩ·cm": 3.7, "states at the Fermi level, per eV and atom": 0.17, "the perfect crystal's states there": 0.068}, "PBEsol": {"the residual resistivity, in µΩ·cm": 639, "the same from each cell alone, µΩ·cm": [559, 752, 605], "the same from η of 0.2 to 0.6 eV, µΩ·cm": 683, "the same for the perfect crystal, which should give zero, µΩ·cm": 3.2, "states at the Fermi level, per eV and atom": 0.18, "the perfect crystal's states there": 0.081}, "LDA": {"the residual resistivity, in µΩ·cm": 635, "the same from each cell alone, µΩ·cm": [557, 745, 603], "the same from η of 0.2 to 0.6 eV, µΩ·cm": 677, "the same for the perfect crystal, which should give zero, µΩ·cm": 3.1, "states at the Fermi level, per eV and atom": 0.18, "the perfect crystal's states there": 0.082}}, "the methods' range, as % of their mean": 7, "the resistivity over the number of defects for each 100 of all the sites, µΩ·cm": {"r²SCAN": 56, "PBEsol": 53, "LDA": 52}, "each element's rough share of the states at the Fermi level within the atoms' spheres, in r²SCAN, %": {"Mo": 84, "Si": 10, "N": 5}, "the relaxed cells, in PBEsol": {"density, g/cm³": 6.05, "the perfect crystal's density, g/cm³": 6.35, "swelling over the perfect crystal with as many sites, % by volume (unsure by 0.5 points or more)": 8.5, "a guest's mean number of host atoms within 1.25 times its distance from the second nearest": {"Si": 2.6, "Mo": 1.7}, "the largest principal strain of any cell against the perfect crystal, at equal volumes, % (unsure by up to 2 points)": 2.8, "rms move of the atoms from their sites, Å": 0.26, "shortest and typical distance from an atom of the first element to the nearest of the second, Å": {"N–N": [2.44, 2.68], "N–Mo": [1.95, 2.08], "N–Si": [1.7, 1.77], "Mo–Mo": [2.85, 3.1], "Mo–Si": [2.37, 2.5], "Si–Si": [2.32, 2.55]}}, "the first cell": {"vectors, Å": [[-11.199, 4.945, 4.123], [6.41, 9.854, 8.323], [1.56, 8.116, -12.333]], "atoms, Å": [["N", 3.07, 14.81, -0.66], ["N", -9.49, 4.94, 3.27], ["N", 1.66, 15.39, -5.64], ["N", 2.06, 9.75, -1.29], ["N", -0.12, 13.68, 1.62], ["N", -3.2, 18.0, -0.76], ["N", -0.11, 10.79, 1.31], ["N", -3.21, 8.82, -7.0], ["N", -1.53, 13.64, -5.35], ["N", -4.68, 6.49, 5.17], ["N", -1.96, 3.12, 1.1], ["N", -1.65, 10.77, -5.74], ["N", -1.72, 16.77, -2.64], ["N", -2.63, 5.03, 2.57], ["N", -5.26, 9.85, -1.29], ["N", -0.08, 5.54, -6.81], ["N", -1.82, 17.33, 2.82], ["N", -4.79, 17.1, 3.0], ["N", -4.83, 12.28, 5.61], ["N", 2.96, 8.04, -2.9], ["N", -3.06, 4.94, -0.61], ["N", -7.89, 9.91, -5.11], ["N", -2.36, 8.1, 5.77], ["Si", 1.69, 8.08, -9.59], ["Si", 1.5, 8.13, -6.91], ["Si", -3.43, 3.44, 2.21], ["Si", -1.57, 11.41, -7.4], ["Si", -1.48, 4.89, -1.43], ["Si", -1.17, 4.77, 1.56], ["Si", -0.08, 6.32, -5.19], ["Si", 0.03, 6.55, -2.67], ["Si", 1.76, 11.32, -9.44], ["Si", 1.56, 11.31, -6.84], ["Si", 1.59, 4.81, -1.24], ["Si", 1.71, 4.87, 1.4], ["Si", -6.36, 13.03, -5.42], ["Si", -6.39, 13.06, -2.7], ["Si", -6.49, 6.56, 2.66], ["Si", -4.85, 14.8, -6.68], ["Si", -4.81, 8.09, -1.57], ["Si", -4.88, 8.19, 1.26], ["Si", -3.06, 9.71, -5.4], ["Si", -2.99, 9.83, -2.97], ["Si", -3.28, 13.18, -5.36], ["Si", -3.21, 13.19, -2.6], ["Si", -3.2, 6.73, 2.4], ["Si", -2.94, 6.46, 5.35], ["Si", -1.65, 8.13, -1.5], ["Si", -1.55, 8.19, 1.16], ["Si", -0.11, 9.77, -5.62], ["Si", -0.24, 9.84, -3.02], ["Si", 0.23, 13.06, -5.46], ["Si", 0.01, 13.03, -2.59], ["Si", 0.1, 6.63, 2.63], ["Si", 0.12, 6.61, 5.11], ["Si", 1.76, 7.96, -1.29], ["Si", 1.69, 8.12, 1.36], ["Si", 3.14, 9.75, -5.5], ["Si", 3.03, 9.81, -2.86], ["Si", 3.22, 12.99, -5.34], ["Si", 3.22, 12.94, -2.73], ["Si", 3.26, 6.55, 2.82], ["Si", 3.13, 6.63, 5.54], ["Si", -8.06, 11.44, -1.25], ["Si", -7.95, 11.26, 1.62], ["Si", -6.41, 16.34, -5.34], ["Si", -6.44, 16.31, -2.66], ["Si", -6.45, 9.69, 2.8], ["Si", -6.31, 9.67, 5.49], ["Si", -4.74, 11.6, -1.42], ["Si", -4.86, 11.39, 1.44], ["Si", -3.33, 16.49, -5.14], ["Si", -3.42, 16.18, -2.52], ["Si", -3.18, 9.68, 2.66], ["Si", -3.26, 9.73, 5.6], ["Si", -1.7, 11.39, -1.43], ["Si", -1.86, 11.41, 1.5], ["Si", 0.15, 16.27, -5.08], ["Si", 0.14, 16.27, -2.42], ["Si", -0.05, 9.9, 2.92], ["Si", -0.06, 9.88, 5.46], ["Si", 1.6, 11.48, -1.51], ["Si", 1.71, 11.38, 1.55], ["Si", 1.62, 8.22, 6.87], ["Si", 3.13, 16.47, -2.76], ["Si", 3.24, 9.86, 2.88], ["Si", 3.13, 9.84, 5.52], ["Si", 4.69, 11.4, -1.34], ["Si", 4.76, 11.56, 1.59], ["Si", 4.74, 8.23, 6.95], ["Si", 6.31, 16.44, -2.75], ["Si", -6.11, 13.08, 3.15], ["Si", -6.39, 13.19, 5.74], ["Si", -4.88, 14.63, -1.22], ["Si", -4.9, 14.58, 1.43], ["Si", -4.91, 18.05, -1.35], ["Si", -4.7, 17.84, 1.27], ["Si", -4.91, 11.53, 7.2], ["Si", -4.83, 11.69, 9.67], ["Si", -3.33, 13.04, 2.97], ["Si", -3.3, 13.23, 5.68], ["Si", -1.46, 14.52, -1.04], ["Si", -1.65, 14.59, 1.53], ["Si", -1.52, 18.04, -1.37], ["Si", -1.77, 17.98, 1.16], ["Si", -1.73, 11.51, 6.89], ["Si", -1.62, 11.57, 9.58], ["Si", -0.13, 13.08, 3.25], ["Si", -0.13, 13.12, 5.64], ["Si", 1.37, 14.57, -1.07], ["Si", 1.33, 14.77, 1.58], ["Si", 1.54, 18.09, -1.32], ["Si", 1.46, 17.99, 1.58], ["Si", 1.43, 11.37, 6.82], ["Si", 1.52, 11.47, 9.49], ["Si", 3.05, 13.13, 2.9], ["Si", 3.06, 13.0, 5.48], ["Si", 4.73, 14.79, -1.29], ["Si", 4.57, 14.71, 1.65], ["Si", 4.77, 18.04, -1.4], ["Si", -1.47, 8.09, -6.87], ["Si", 4.7, 11.47, 6.91], ["Si", 0.04, 9.56, -10.88], ["Si", 6.33, 13.09, 3.07], ["Si", -0.09, 3.19, -2.69], ["Si", -4.82, 14.89, 7.04], ["Si", -4.95, 14.8, 9.64], ["Si", -3.15, 16.17, 2.64], ["Si", -3.2, 16.56, 5.72], ["Si", -3.17, 13.13, 10.95], ["Si", -7.98, 11.62, -7.02], ["Si", -1.67, 14.83, 6.98], ["Si", -7.95, 4.94, 1.2], ["Si", -0.18, 16.44, 2.92], ["Si", -0.13, 16.47, 5.57], ["Si", -6.5, 3.35, 2.6], ["Si", -4.6, 11.51, -6.95], ["Si", -4.91, 4.95, -1.46], ["Si", -5.01, 4.94, 1.17], ["Si", -3.3, 6.42, -5.4], ["Si", -3.26, 6.56, -2.85], ["Si", -3.22, 19.84, 2.78], ["Si", -9.58, 9.82, -2.38], ["Si", -9.62, 6.62, 2.72], ["Si", -7.97, 14.66, -6.78], ["Si", -8.04, 8.24, -1.16], ["Si", -8.02, 8.16, 1.43], ["Si", -6.19, 9.92, -5.64], ["Si", -6.2, 9.9, -2.89], ["Mo", 6.2, 9.91, 8.28], ["Mo", -3.53, 3.07, -0.3], ["Mo", -1.74, 4.79, -3.98], ["Mo", -0.03, 6.64, -8.54], ["Mo", 0.1, 3.19, 0.01], ["Mo", 1.56, 4.87, -3.9], ["Mo", -6.15, 13.11, -8.02], ["Mo", -6.43, 6.61, -0.07], ["Mo", -4.88, 8.14, -4.17], ["Mo", -3.19, 10.0, -8.68], ["Mo", -4.85, 4.93, 3.79], ["Mo", -3.32, 6.82, -0.13], ["Mo", -1.63, 7.92, -4.15], ["Mo", 0.09, 9.7, -8.31], ["Mo", 0.24, 13.05, -8.11], ["Mo", 0.01, 6.41, 0.03], ["Mo", 1.41, 8.11, -4.33], ["Mo", -7.95, 14.67, -4.03], ["Mo", 3.26, 13.02, -8.17], ["Mo", -7.94, 11.43, 4.21], ["Mo", -7.99, 11.52, -3.84], ["Mo", -7.98, 8.14, 4.22], ["Mo", -6.56, 9.83, 0.27], ["Mo", -4.71, 11.46, -4.19], ["Mo", -4.78, 8.08, 3.8], ["Mo", -3.25, 9.83, -0.09], ["Mo", -1.63, 11.85, -3.93], ["Mo", -1.54, 8.14, 3.75], ["Mo", 0.01, 9.62, -0.37], ["Mo", 1.55, 11.35, -4.17], ["Mo", 1.63, 8.26, 4.02], ["Mo", 3.41, 9.79, 0.31], ["Mo", -6.46, 16.24, 0.07], ["Mo", 4.73, 8.22, 4.25], ["Mo", -6.41, 13.01, -0.03], ["Mo", -4.8, 14.7, -4.03], ["Mo", -4.86, 18.0, -3.88], ["Mo", -4.77, 11.03, 3.96], ["Mo", -3.27, 12.98, 0.12], ["Mo", -1.58, 14.86, -3.66], ["Mo", -3.28, 10.09, 8.22], ["Mo", -1.71, 11.44, 4.24], ["Mo", -0.01, 12.56, -0.11], ["Mo", 1.58, 14.56, -3.71], ["Mo", 1.45, 18.02, -3.99], ["Mo", 1.53, 11.45, 4.17], ["Mo", 3.14, 12.9, 0.22], ["Mo", 4.78, 14.63, -3.99], ["Mo", 3.08, 9.82, 8.19], ["Mo", 4.75, 11.47, 4.24], ["Mo", 6.33, 13.4, 0.5], ["Mo", -4.76, 15.21, 4.24], ["Mo", -3.24, 16.02, 0.16], ["Mo", -3.23, 13.25, 8.37], ["Mo", -1.75, 14.7, 4.37], ["Mo", 0.08, 16.55, 0.11], ["Mo", -0.08, 13.13, 8.18], ["Mo", 1.5, 14.8, 4.31], ["Mo", 3.22, 16.71, 0.12], ["Mo", -3.22, 19.9, 0.21], ["Mo", -3.23, 16.45, 8.43], ["Mo", -1.64, 18.3, 4.67], ["Mo", -0.01, 19.73, 0.03]]}, "notes_on_the_results": {"doubts": ["Above about 300 µΩ·cm, localisation and the functionals' too small gaps matter, so the true value may be far higher.", "The perfect crystal has few or slow carriers, which so few k-points sample poorly, so with few or weak defects the value may be off severalfold.", "A relaxation stopped early, with forces of up to 1.21 eV/Å and pressures of up to 0.2 GPa."]}, "run_times": ["relaxations with the learned potential PET-MAD, and not DFT, 5 runs (55 to 212 atoms): 59 to 217 s each on 4 vCPUs (AMD EPYC, Intel Xeon).", "PBEsol relaxation, in VASP, 11 runs (189 to 212 atoms): 452 to 6,081 s each on 32 vCPUs (AMD EPYC, Intel Xeon).", "r²SCAN single point with optical matrix elements, in VASP, 6 runs (189 to 212 atoms): 786 to 3,214 s each on 32 vCPUs (AMD EPYC, Intel Xeon).", "PBEsol single point with optical matrix elements, in VASP, 6 runs (189 to 212 atoms): 514 to 1,806 s each on 32 vCPUs (AMD EPYC, Intel Xeon).", "LDA single point with optical matrix elements, in VASP, 6 runs (189 to 212 atoms): 697 to 1,733 s each on 32 vCPUs (AMD EPYC, Intel Xeon)."]}